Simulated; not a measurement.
{"subject": "Diffusion of Rh along the Σ5 (210)[001] symmetric tilt boundary of Cu (fcc)", "series": ["Solutes and the host's own atoms diffusing along the Σ5 (210)[001] symmetric tilt boundary of Cu (fcc), in which the moving element changes", "Diffusion of Rh along grain boundaries of Cu (fcc), in which the boundary changes", "Diffusion of Rh along the Σ5 (210)[001] symmetric tilt boundary of metals, in which the host changes"], "method": "Plane-wave PAW r²SCAN, at a cutoff of 450 eV, with no spin–orbit coupling, zero-point energy, tunnelling or entropy. The periodic cell has 180 sites and one defect, 8.8 Å from its images. Its size is fixed, as are the atoms at its second boundary, 12.3 Å away. The perfect crystal's cell has 108 sites, and meshes that are about as dense. A learned potential proposed the defect's forms and the hops between them, some of several atoms at once, within about 4.5 Å of the boundary. An optimiser of ours then relaxed on r²SCAN's forces the forms that might be lowest, and the forms and saddles of the lowest routes, aiming at 0.03 eV/Å, on 4 k-points and with a Gaussian smearing of 0.25 eV. Those runs had no spin. It passed by those of the host's hops that the potential, corrected by the case's DFT results, put about 0.3 eV or more under their route's top. Hops in which atoms pass from site to site in a ring round the cell were left out. Each relaxed hop was traced from end to end, in steps that move no atom by more than about 1 Å, so a short one may have no points but its ends and its top. No frequencies were calculated. Each energy is a single point on 27 k-points, with a search for lower electronic states, extrapolated from a smearing of 0.15 eV. There the program solves a few k-points and interpolates to the rest, and the search's trials take a coarser mesh. The other methods are such single points on r²SCAN's deciding structures, on 27 k-points, scaled to their own volume of Cu: PBEsol (360 eV, lengths × 0.9964) and RPBE (360 eV, lengths × 1.0269). Lengths, charges and moments are r²SCAN's. A route is a chain of hops that carries Rh on without end, at least partly along the named direction, and its migration barrier is its highest point over that defect's lowest form. A guest and its vacancy or extra atom travel together, within about half the cell's width, so routes on which they part are left out. Each activation energy counts from the lowest state in its own cell, so where the boundary binds the mover it can have a higher one than the crystal and still carry more. An activation energy adds the cost of forming that defect from the lowest state of Rh in the same cell, with the host's atoms taken from or given to the perfect crystal.", "known_errors": "In random cases without a gap, a second search, twice as hard and on another potential, changed the easiest direction's value by 0.03 eV on average (2% of the mean value), and by over 0.1 eV in 4 of 32, and the other direction's by 0.02 eV on average (1% of the mean value), and by over 0.1 eV in 3 of 32. In tests, mostly of metals' grain boundaries, a new search in a cell of about twice the area changed the easiest direction's value by 0.15 eV on average (8% of the mean value), and by over 0.1 eV in 7 of 12, and the other direction's by 0.13 eV on average (6% of the mean value), and by over 0.1 eV in 3 of 11. One ordered boundary or interface at 0 K isn't a real one, which is more disordered and has many routes.", "lab_check": "This sort missed its lab check, of activation energies in metals. Differences between guests in one metal were off by 0.41 eV, or 148% of their measured size. Differences between metals' self-diffusion were off by 0.50 eV, or 54% of their measured size. Most guests' measurements are of the triple product, which includes segregation, and were compared with the route's top over the guest in the perfect crystal. The median of three of our higher-energy boundaries stood for a polycrystal. Each was taken in its easiest direction, though a real polycrystal needs the harder ones too.", "clean_boundary": {"method": "r²SCAN", "crystal": "fcc", "sigma": 5, "disorientation_deg": 36.87, "energy_J_m2": 0.999, "excess_volume_A": 0.35, "work_of_separation_J_m2": 2.86, "roomiest_hole_radius_A": 2.02, "roomiest_hole_radius_in_the_bulk_A": 1.79, "repeat_in_coincidence_cells": 1, "found_by": "A search of 1,082 trials on interatomic potentials, ranked by the learned PET-MAD, varied the grains' slide, the boundary's number of atoms and its repeat, at the crystal's composition. r²SCAN relaxed the lowest candidates, and this is the lowest of those that ended soundly, or the simplest that ties with it."}, "doubts": ["Some of these results are doubtful; see the notes after them."], "in_the_perfect_crystal": [{"defect": "Rh on a site", "searched": {"PET-MAD": {"starts": 5, "forms": 1}, "r²SCAN": {"forms": 1}}, "forms": [{"form": "A", "Rh": {"neighbours_A": {"Cu": [2.56, 2.56, 2.56, 2.56, 2.56, 2.56, 2.56, 2.56, 2.56, 2.56, 2.56, 2.56]}, "next_atom_beyond_those_A": 3.58, "Voronoi_volume_A3": 11.9, "from_the_nearest_Cu_site_A": 0.0, "Bader_charge_e": -0.42}, "over_the_lowest_form_eV": {"r²SCAN": 0.0}}], "lowest_form_over_the_lowest_state_of_Rh_here_eV": {"r²SCAN": 0.0, "PBEsol": 0.0, "RPBE": 0.0}}, {"defect": "Rh in place of Cu, with one Cu vacancy", "searched": {"PET-MAD": {"starts": 20, "forms": 6, "paths": 9}, "r²SCAN": {"forms": 6, "paths": 1}}, "forms": [{"form": "A", "Rh": {"neighbours_A": {"Cu": [2.55, 2.55, 2.55, 2.55, 2.55, 2.55, 2.55, 2.55, 2.56, 2.56, 2.56, 2.56]}, "next_atom_beyond_those_A": 3.57, "Voronoi_volume_A3": 11.8, "from_the_nearest_Cu_site_A": 0.01, "Bader_charge_e": -0.44}, "emptiest_Cu_site_before_it_was_emptied": {"neighbours_A": {"Cu": [2.53, 2.53, 2.53, 2.53, 2.53, 2.53, 2.53, 2.53, 2.53, 2.53, 2.53, 2.53]}, "next_atom_beyond_those_A": 3.58, "Voronoi_volume_A3": 11.4}, "nearest_atom_to_that_site_now_A": 2.5, "Rh_to_that_A": 3.57, "over_the_lowest_form_eV": {"r²SCAN": 0.0}}, {"form": "B", "Rh": {"neighbours_A": {"Cu": [2.55, 2.55, 2.56, 2.56, 2.56, 2.56, 2.56, 2.56, 2.56, 2.56, 2.56, 2.56]}, "next_atom_beyond_those_A": 3.56, "Voronoi_volume_A3": 11.9, "from_the_nearest_Cu_site_A": 0.01, "Bader_charge_e": -0.43}, "emptiest_Cu_site_before_it_was_emptied": {"neighbours_A": {"Cu": [2.53, 2.53, 2.53, 2.53, 2.53, 2.53, 2.53, 2.53, 2.53, 2.53, 2.53, 2.53]}, "next_atom_beyond_those_A": 3.58, "Voronoi_volume_A3": 11.4}, "nearest_atom_to_that_site_now_A": 2.49, "Rh_to_that_A": 5.65, "over_the_lowest_form_eV": {"r²SCAN": 0.03}}, {"form": "C", "Rh": {"neighbours_A": {"Cu": [2.55, 2.55, 2.55, 2.56, 2.56, 2.56, 2.56, 2.56, 2.56, 2.56, 2.56, 2.59]}, "next_atom_beyond_those_A": 3.57, "Voronoi_volume_A3": 11.9, "from_the_nearest_Cu_site_A": 0.01, "Bader_charge_e": -0.42}, "emptiest_Cu_site_before_it_was_emptied": {"neighbours_A": {"Cu": [2.53, 2.53, 2.53, 2.53, 2.53, 2.53, 2.53, 2.53, 2.53, 2.53, 2.53, 2.53]}, "next_atom_beyond_those_A": 3.58, "Voronoi_volume_A3": 11.4}, "nearest_atom_to_that_site_now_A": 2.46, "Rh_to_that_A": 5.05, "over_the_lowest_form_eV": {"r²SCAN": 0.06}}, {"form": "D", "Rh": {"neighbours_A": {"Cu": [2.52, 2.53, 2.53, 2.53, 2.55, 2.55, 2.58, 2.58, 2.58, 2.58, 2.58]}, "next_atom_beyond_those_A": 3.5, "Voronoi_volume_A3": 12.8, "from_the_nearest_Cu_site_A": 0.06, "Bader_charge_e": -0.4}, "emptiest_Cu_site_before_it_was_emptied": {"neighbours_A": {"Cu": [2.53, 2.53, 2.53, 2.53, 2.53, 2.53, 2.53, 2.53, 2.53, 2.53, 2.53, 2.53]}, "next_atom_beyond_those_A": 3.58, "Voronoi_volume_A3": 11.4}, "nearest_atom_to_that_site_now_A": 2.47, "Rh_to_that_A": 2.47, "over_the_lowest_form_eV": {"r²SCAN": 0.07}}], "lowest_form_over_the_lowest_state_of_Rh_here_eV": {"r²SCAN": 1.14, "PBEsol": 1.24, "RPBE": 0.98}, "main_hops": [{"hop": 1, "between_forms": ["D", "D"], "atoms_that_move_A": [["Rh", 2.41]], "Rh_at_the_top": {"neighbours_A": {"Cu": [2.41, 2.41, 2.41, 2.41, 2.72, 2.73, 2.73, 2.73]}, "next_atom_beyond_those_A": 3.28, "Voronoi_volume_A3": 14.8, "Bader_charge_e": -0.29}, "top_over_its_two_ends_eV": {"r²SCAN": [1.18, 1.18]}, "top_over_the_lowest_form_eV": {"r²SCAN": 1.25}}], "lowest_route_in_any_direction": {"hops_in_a_repeat": 5, "repeat_A": 2.53, "highest_hop": 1, "migration_barrier_eV": {"r²SCAN": 1.25, "PBEsol": 1.26, "RPBE": 1.13}}}, {"defect": "Rh as an interstitial, or on a site beside an interstitial Cu atom", "not_calculated": "The learned potential put this defect's forms, and any routes that it found, over 1 eV above another's."}], "at_the_boundary": [{"defect": "Rh on a site", "searched": {"PET-MAD": {"starts": 22, "forms": 6}, "r²SCAN": {"forms": 3}}, "forms": [{"form": "A", "Rh": {"height_A": 0.0, "neighbours_A": {"Cu": [2.63, 2.63, 2.63, 2.63, 2.64, 2.65, 2.65, 2.65, 2.67, 2.67, 2.69, 2.69]}, "next_atom_beyond_those_A": 3.53, "Voronoi_volume_A3": 13.6, "from_the_nearest_Cu_site_A": 0.02, "Bader_charge_e": -0.36}, "over_the_lowest_form_eV": {"r²SCAN": 0.0}}], "lowest_form_over_the_lowest_state_of_Rh_here_eV": {"r²SCAN": 0.0, "PBEsol": 0.0, "RPBE": 0.0}}, {"defect": "Rh in place of Cu, with one Cu vacancy", "searched": {"PET-MAD": {"starts": 219, "forms": 177, "paths": 134}, "r²SCAN": {"forms": 19, "paths": 10, "further_tops_looked_at": 16}}, "forms": [{"form": "A", "Rh": {"height_A": 1.31, "neighbours_A": {"Cu": [2.51, 2.55, 2.58, 2.6, 2.6, 2.63, 2.66, 2.73, 2.86, 2.89, 2.92, 2.93, 3.16]}, "next_atom_beyond_those_A": 3.17, "Voronoi_volume_A3": 13.9, "from_the_nearest_Cu_site_A": 0.48, "Bader_charge_e": -0.33}, "emptiest_Cu_site_before_it_was_emptied": {"height_A": 1.13, "neighbours_A": {"Cu": [2.27, 2.4, 2.44, 2.44, 2.45, 2.45, 2.47, 2.62, 2.62, 2.7]}, "next_atom_beyond_those_A": 3.44, "Voronoi_volume_A3": 11.8}, "nearest_atom_to_that_site_now_A": 1.66, "Rh_to_that_A": 2.08, "over_the_lowest_form_eV": {"r²SCAN": 0.0}}, {"form": "B", "Rh": {"height_A": 1.3, "neighbours_A": {"Cu": [2.52, 2.55, 2.57, 2.6, 2.61, 2.65, 2.66, 2.73, 2.87, 2.88, 2.93, 2.94, 3.12]}, "next_atom_beyond_those_A": 3.17, "Voronoi_volume_A3": 13.9, "from_the_nearest_Cu_site_A": 0.49, "Bader_charge_e": -0.33}, "emptiest_Cu_site_before_it_was_emptied": {"height_A": 1.13, "neighbours_A": {"Cu": [2.27, 2.4, 2.44, 2.44, 2.45, 2.45, 2.47, 2.62, 2.62, 2.7]}, "next_atom_beyond_those_A": 3.44, "Voronoi_volume_A3": 11.8}, "nearest_atom_to_that_site_now_A": 1.66, "Rh_to_that_A": 2.08, "over_the_lowest_form_eV": {"r²SCAN": 0.01}}, {"form": "C", "Rh": {"height_A": 0.0, "neighbours_A": {"Cu": [2.62, 2.62, 2.62, 2.63, 2.63, 2.64, 2.64, 2.65, 2.66, 2.66, 2.67, 2.71]}, "next_atom_beyond_those_A": 3.52, "Voronoi_volume_A3": 13.5, "from_the_nearest_Cu_site_A": 0.02, "Bader_charge_e": -0.37}, "emptiest_Cu_site_before_it_was_emptied": {"height_A": 1.13, "neighbours_A": {"Cu": [2.27, 2.4, 2.44, 2.44, 2.45, 2.45, 2.47, 2.62, 2.62, 2.7]}, "next_atom_beyond_those_A": 3.44, "Voronoi_volume_A3": 11.8}, "nearest_atom_to_that_site_now_A": 1.66, "Rh_to_that_A": 4.49, "over_the_lowest_form_eV": {"r²SCAN": 0.03}}, {"form": "D", "Rh": {"height_A": 1.47, "neighbours_A": {"Cu": [2.52, 2.52, 2.55, 2.55, 2.56, 2.57, 2.7, 2.7, 2.74, 2.75, 2.96, 3.06]}, "next_atom_beyond_those_A": 3.48, "Voronoi_volume_A3": 13.7, "from_the_nearest_Cu_site_A": 0.2, "Bader_charge_e": -0.34}, "emptiest_Cu_site_before_it_was_emptied": {"height_A": 1.13, "neighbours_A": {"Cu": [2.27, 2.4, 2.44, 2.44, 2.45, 2.45, 2.47, 2.62, 2.62, 2.7]}, "next_atom_beyond_those_A": 3.44, "Voronoi_volume_A3": 11.8}, "nearest_atom_to_that_site_now_A": 1.54, "Rh_to_that_A": 2.41, "over_the_lowest_form_eV": {"r²SCAN": 0.09}}, {"form": "E", "Rh": {"height_A": 0.81, "neighbours_A": {"Cu": [2.41, 2.48, 2.52, 2.57, 2.58, 2.59, 2.61, 2.63, 2.65, 2.74, 2.77, 2.82]}, "next_atom_beyond_those_A": 3.47, "Voronoi_volume_A3": 12.6, "from_the_nearest_Cu_site_A": 0.43, "Bader_charge_e": -0.41}, "emptiest_Cu_site_before_it_was_emptied": {"height_A": 1.13, "neighbours_A": {"Cu": [2.27, 2.4, 2.44, 2.44, 2.45, 2.45, 2.47, 2.62, 2.62, 2.7]}, "next_atom_beyond_those_A": 3.44, "Voronoi_volume_A3": 11.8}, "nearest_atom_to_that_site_now_A": 1.54, "Rh_to_that_A": 4.53, "host_atoms_well_off_their_sites": 2, "over_the_lowest_form_eV": {"r²SCAN": 0.37}}, {"form": "F", "Rh": {"height_A": 1.09, "neighbours_A": {"Cu": [2.32, 2.48, 2.49, 2.51, 2.51, 2.52, 2.54, 2.63, 2.64, 2.66]}, "next_atom_beyond_those_A": 3.42, "Voronoi_volume_A3": 12.5, "from_the_nearest_Cu_site_A": 0.05, "Bader_charge_e": -0.43}, "emptiest_Cu_site_before_it_was_emptied": {"height_A": 1.13, "neighbours_A": {"Cu": [2.27, 2.4, 2.44, 2.44, 2.45, 2.45, 2.47, 2.62, 2.62, 2.7]}, "next_atom_beyond_those_A": 3.44, "Voronoi_volume_A3": 11.8}, "nearest_atom_to_that_site_now_A": 1.66, "Rh_to_that_A": 4.36, "over_the_lowest_form_eV": {"r²SCAN": 0.43}}, {"form": "G", "Rh": {"height_A": 1.09, "neighbours_A": {"Cu": [2.33, 2.47, 2.49, 2.49, 2.5, 2.51, 2.58, 2.59, 2.65, 2.66]}, "next_atom_beyond_those_A": 3.44, "Voronoi_volume_A3": 12.5, "from_the_nearest_Cu_site_A": 0.05, "Bader_charge_e": -0.44}, "emptiest_Cu_site_before_it_was_emptied": {"height_A": 1.13, "neighbours_A": {"Cu": [2.27, 2.4, 2.44, 2.44, 2.45, 2.45, 2.47, 2.62, 2.62, 2.7]}, "next_atom_beyond_those_A": 3.44, "Voronoi_volume_A3": 11.8}, "nearest_atom_to_that_site_now_A": 1.69, "Rh_to_that_A": 4.4, "over_the_lowest_form_eV": {"r²SCAN": 0.44}}, {"form": "H", "Rh": {"height_A": 1.17, "neighbours_A": {"Cu": [2.39, 2.44, 2.47, 2.51, 2.54, 2.57, 2.63, 2.64, 2.76, 2.86]}, "next_atom_beyond_those_A": 3.14, "Voronoi_volume_A3": 13.1, "from_the_nearest_Cu_site_A": 0.85, "Bader_charge_e": -0.4}, "emptiest_Cu_site_before_it_was_emptied": {"height_A": 1.67, "neighbours_A": {"Cu": [2.45, 2.45, 2.47, 2.53, 2.53, 2.59, 2.6, 2.6, 2.6, 2.61, 2.61]}, "next_atom_beyond_those_A": 3.34, "Voronoi_volume_A3": 12.5}, "nearest_atom_to_that_site_now_A": 1.28, "Rh_to_that_A": 1.63, "host_atoms_well_off_their_sites": 3, "over_the_lowest_form_eV": {"r²SCAN": 0.56}}], "lowest_form_over_the_lowest_state_of_Rh_here_eV": {"r²SCAN": 0.45, "PBEsol": 0.43, "RPBE": 0.37}, "main_hops": [{"hop": 1, "between_forms": ["one that isn't listed", "one that isn't listed"], "atoms_that_move_A": [["Cu", 1.29], ["Cu", 1.16], ["Cu", 1.01], ["Cu", 0.86]], "Cu_at_the_top": {"height_A": 1.2, "neighbours_A": {"Cu": [2.37, 2.39, 2.4, 2.44, 2.51, 2.52, 2.54, 2.62, 2.7]}, "next_atom_beyond_those_A": 3.04, "Voronoi_volume_A3": 12.8, "Bader_charge_e": 0.01}, "top_over_the_lowest_form_eV": {"r²SCAN": 0.61}}, {"hop": 2, "between_forms": ["F", "B"], "atoms_that_move_A": [["Cu", 2.28], ["Rh", 2.06]], "Rh_at_the_top": {"height_A": 1.16, "neighbours_A": {"Cu": [2.36, 2.43, 2.5, 2.56, 2.6, 2.6, 2.61, 2.71, 2.71, 2.83]}, "next_atom_beyond_those_A": 2.99, "Voronoi_volume_A3": 13.0, "Bader_charge_e": -0.39}, "top_over_its_two_ends_eV": {"r²SCAN": [0.21, 0.63]}, "top_over_the_lowest_form_eV": {"r²SCAN": 0.63}}, {"hop": 3, "between_forms": ["E", "one that isn't listed"], "atoms_that_move_A": [["Cu", 1.28], ["Cu", 1.17], ["Cu", 1.06], ["Cu", 1.04]], "Cu_at_the_top": {"height_A": 1.2, "neighbours_A": {"Cu": [2.39, 2.4, 2.43, 2.44, 2.47, 2.47, 2.52, 2.6, 2.68]}, "next_atom_beyond_those_A": 3.02, "Voronoi_volume_A3": 12.7, "Bader_charge_e": 0.02}, "top_over_the_lowest_form_eV": {"r²SCAN": 0.64}}, {"hop": 4, "between_forms": ["E", "H"], "atoms_that_move_A": [["Cu", 1.65], ["Cu", 1.12], ["Cu", 1.06], ["Cu", 1.02], ["Cu", 0.99], ["Cu", 0.9], ["Cu", 0.86]], "Cu_at_the_top": {"height_A": 0.65, "neighbours_A": {"Cu": [2.49, 2.51, 2.56, 2.56, 2.57, 2.6, 2.61, 2.63, 2.68, 2.69, 2.7, 2.91]}, "next_atom_beyond_those_A": 3.55, "Voronoi_volume_A3": 12.8, "Bader_charge_e": 0.02}, "top_over_its_two_ends_eV": {"r²SCAN": [0.29, 0.1]}, "top_over_the_lowest_form_eV": {"r²SCAN": 0.66}}, {"hop": 5, "between_forms": ["D", "G"], "atoms_that_move_A": [["Rh", 2.43], ["Cu", 2.34], ["Cu", 0.84]], "Rh_at_the_top": {"height_A": 1.25, "neighbours_A": {"Cu": [2.4, 2.42, 2.43, 2.47, 2.48, 2.5, 2.59, 2.68, 2.76, 2.89, 2.97]}, "next_atom_beyond_those_A": 3.36, "Voronoi_volume_A3": 12.5, "Bader_charge_e": -0.44}, "top_over_its_two_ends_eV": {"r²SCAN": [0.72, 0.36]}, "top_over_the_lowest_form_eV": {"r²SCAN": 0.8}}], "lowest_route_along_[001]": {"hops_in_a_repeat": 9, "repeat_A": {"[001]": 3.58, "[1-20]": 0.0}, "highest_hop": 4, "migration_barrier_eV": {"r²SCAN": 0.66, "PBEsol": 0.67, "RPBE": 0.52}}, "lowest_route_along_[1-20]": {"highest_hop": 5, "migration_barrier_eV": {"r²SCAN": 0.8, "PBEsol": 0.83, "RPBE": 0.62}}}, {"defect": "Rh as an interstitial, or on a site beside an interstitial Cu atom", "searched": {"PET-MAD": {"starts": 146, "forms": 25, "paths": 288}, "r²SCAN": {"forms": 9, "paths": 6, "further_tops_looked_at": 11}}, "forms": [{"form": "A", "Rh": {"height_A": 0.0, "neighbours_A": {"Cu": [2.6, 2.63, 2.64, 2.64, 2.64, 2.68, 2.68, 2.71, 2.71, 2.72, 2.72, 2.79, 2.79]}, "next_atom_beyond_those_A": 3.54, "Voronoi_volume_A3": 13.8, "from_the_nearest_Cu_site_A": 0.08, "Bader_charge_e": -0.31}, "Cu_atom_farthest_off_a_site": {"height_A": 0.0, "neighbours_A": {"Cu": [2.27, 2.27, 2.33, 2.34, 2.35, 2.35, 2.36, 2.56, 2.85, 2.86], "Rh": [2.6]}, "next_atom_beyond_those_A": 3.6, "Voronoi_volume_A3": 10.4, "from_the_nearest_Cu_site_A": 2.0}, "Rh_to_that_A": 2.6, "host_atoms_well_off_their_sites": 1, "over_the_lowest_form_eV": {"r²SCAN": 0.0}}, {"form": "B", "Rh": {"height_A": 0.0, "neighbours_A": {"Cu": [2.6, 2.63, 2.63, 2.64, 2.64, 2.67, 2.67, 2.72, 2.72, 2.72, 2.72, 2.79, 2.79]}, "next_atom_beyond_those_A": 3.56, "Voronoi_volume_A3": 13.8, "from_the_nearest_Cu_site_A": 0.08, "Bader_charge_e": -0.32}, "Cu_atom_farthest_off_a_site": {"height_A": 0.0, "neighbours_A": {"Cu": [2.27, 2.27, 2.33, 2.33, 2.35, 2.35, 2.36, 2.56, 2.86, 2.86], "Rh": [2.6]}, "next_atom_beyond_those_A": 3.6, "Voronoi_volume_A3": 10.4, "from_the_nearest_Cu_site_A": 1.99}, "Rh_to_that_A": 2.6, "host_atoms_well_off_their_sites": 1, "over_the_lowest_form_eV": {"r²SCAN": 0.01}}, {"form": "C", "Rh": {"height_A": 0.0, "neighbours_A": {"Cu": [2.61, 2.61, 2.62, 2.62, 2.63, 2.63, 2.65, 2.66, 2.67, 2.67, 2.72, 2.73]}, "next_atom_beyond_those_A": 3.48, "Voronoi_volume_A3": 13.6, "from_the_nearest_Cu_site_A": 0.13, "Bader_charge_e": -0.36}, "Cu_atom_farthest_off_a_site": {"height_A": 0.0, "neighbours_A": {"Cu": [2.25, 2.26, 2.34, 2.34, 2.35, 2.35, 2.39, 2.54, 2.54, 2.9, 2.91]}, "next_atom_beyond_those_A": 3.54, "Voronoi_volume_A3": 10.4, "from_the_nearest_Cu_site_A": 1.96}, "Rh_to_that_A": 4.26, "host_atoms_well_off_their_sites": 1, "over_the_lowest_form_eV": {"r²SCAN": 0.09}}, {"form": "D", "Rh": {"height_A": 1.13, "neighbours_A": {"Cu": [2.39, 2.43, 2.46, 2.46, 2.51, 2.52, 2.54, 2.61, 2.7, 2.71, 2.83]}, "next_atom_beyond_those_A": 3.36, "Voronoi_volume_A3": 12.4, "from_the_nearest_Cu_site_A": 0.19, "Bader_charge_e": -0.43}, "Cu_atom_farthest_off_a_site": {"height_A": 0.04, "neighbours_A": {"Cu": [2.24, 2.26, 2.34, 2.35, 2.38, 2.42, 2.5, 2.55], "Rh": [2.43]}, "next_atom_beyond_those_A": 2.94, "Voronoi_volume_A3": 10.6, "from_the_nearest_Cu_site_A": 1.88}, "Rh_to_that_A": 2.43, "host_atoms_well_off_their_sites": 1, "over_the_lowest_form_eV": {"r²SCAN": 0.52}}, {"form": "E", "Rh": {"height_A": 0.0, "neighbours_A": {"Cu": [2.33, 2.33, 2.43, 2.43, 2.43, 2.44, 2.49, 2.58, 2.59, 2.92, 2.93]}, "next_atom_beyond_those_A": 3.38, "Voronoi_volume_A3": 11.4, "from_the_nearest_Cu_site_A": 1.92, "Bader_charge_e": -0.49}, "over_the_lowest_form_eV": {"r²SCAN": 0.9}}], "lowest_form_over_the_lowest_state_of_Rh_here_eV": {"r²SCAN": 0.22, "PBEsol": 0.21, "RPBE": 0.2}, "main_hops": [{"hop": 1, "between_forms": ["one that isn't listed", "D"], "atoms_that_move_A": [["Rh", 2.47], ["Cu", 2.29], ["Cu", 2.12]], "Rh_at_the_top": {"height_A": 1.48, "neighbours_A": {"Cu": [2.39, 2.4, 2.42, 2.6, 2.61, 2.62, 2.63, 2.74, 2.85]}, "next_atom_beyond_those_A": 3.07, "Voronoi_volume_A3": 13.8, "Bader_charge_e": -0.33}, "top_over_the_lowest_form_eV": {"r²SCAN": 1.1}}, {"hop": 2, "between_forms": ["one that isn't listed", "one that isn't listed"], "atoms_that_move_A": [["Rh", 2.47], ["Cu", 2.27], ["Cu", 2.13]], "Rh_at_the_top": {"height_A": 1.53, "neighbours_A": {"Cu": [2.37, 2.41, 2.42, 2.61, 2.61, 2.63, 2.66, 2.8, 2.9, 2.93, 2.98]}, "next_atom_beyond_those_A": 3.23, "Voronoi_volume_A3": 13.8, "Bader_charge_e": -0.33}, "top_over_the_lowest_form_eV": {"r²SCAN": 1.14}}, {"hop": 3, "between_forms": ["E", "one that isn't listed"], "atoms_that_move_A": [["Cu", 2.18], ["Rh", 2.1]], "Rh_at_the_top": {"height_A": 0.22, "neighbours_A": {"Cu": [2.33, 2.4, 2.42, 2.45, 2.49, 2.51, 2.56, 2.59, 2.6, 2.8]}, "next_atom_beyond_those_A": 3.25, "Voronoi_volume_A3": 12.1, "Bader_charge_e": -0.44}, "top_over_the_lowest_form_eV": {"r²SCAN": 1.19}}, {"hop": 4, "between_forms": ["E", "D"], "atoms_that_move_A": [["Cu", 2.18], ["Rh", 2.11]], "Rh_at_the_top": {"height_A": 0.22, "neighbours_A": {"Cu": [2.33, 2.41, 2.42, 2.44, 2.49, 2.5, 2.56, 2.59, 2.59, 2.77]}, "next_atom_beyond_those_A": 3.25, "Voronoi_volume_A3": 12.0, "Bader_charge_e": -0.45}, "top_over_its_two_ends_eV": {"r²SCAN": [0.31, 0.68]}, "top_over_the_lowest_form_eV": {"r²SCAN": 1.2}}, {"hop": 5, "between_forms": ["E", "A"], "atoms_that_move_A": [["Cu", 2.45], ["Rh", 2.27]], "Rh_at_the_top": {"height_A": 0.0, "neighbours_A": {"Cu": [2.36, 2.37, 2.37, 2.46, 2.46, 2.53, 2.53, 2.63, 2.63]}, "next_atom_beyond_those_A": 3.09, "Voronoi_volume_A3": 12.3, "Bader_charge_e": -0.43}, "top_over_its_two_ends_eV": {"r²SCAN": [0.63, 1.52]}, "top_over_the_lowest_form_eV": {"r²SCAN": 1.52}}], "lowest_route_along_[001]": {"hops_in_a_repeat": 4, "repeat_A": {"[001]": 3.58, "[1-20]": 0.0}, "highest_hop": 4, "migration_barrier_eV": {"r²SCAN": 1.2, "PBEsol": 1.22, "RPBE": 0.94}}, "lowest_route_along_[1-20]": {"hops_in_a_repeat": 4, "repeat_A": {"[001]": 1.79, "[1-20]": 4.0}, "highest_hop": 5, "migration_barrier_eV": {"r²SCAN": 1.52, "PBEsol": 1.57, "RPBE": 1.23}}}], "result": {"in the perfect crystal": {"carried_in_r²SCAN_by": "Rh in place of Cu, with one Cu vacancy", "activation_energy_eV": {"r²SCAN": 2.38, "PBEsol": 2.5, "RPBE": 2.11}}, "along [001]": {"carried_in_r²SCAN_by": "Rh in place of Cu, with one Cu vacancy", "activation_energy_eV": {"r²SCAN": 1.11, "PBEsol": 1.1, "RPBE": 0.89}}, "along [1-20]": {"carried_in_r²SCAN_by": "Rh in place of Cu, with one Cu vacancy", "activation_energy_eV": {"r²SCAN": 1.25, "PBEsol": 1.26, "RPBE": 0.99}}, "segregation_energy_eV_negative_if_bound": {"r²SCAN": -0.15, "PBEsol": -0.13, "RPBE": -0.05}, "easiest_top_over_the_lowest_state_in_the_perfect_crystal_eV": {"r²SCAN": 0.96, "PBEsol": 0.97, "RPBE": 0.84}, "easiest_direction_less_the_perfect_crystal_eV": {"r²SCAN": -1.27, "PBEsol": -1.4, "RPBE": -1.22}, "agreement": "The methods agree on the sign. In r²SCAN, PBEsol and RPBE the activation energy is lower along the boundary. They span 0.18 eV, or 13% of the largest.", "with_the_segregation_energy_counted": {"about": "That difference plus the segregation energy is the change in the activation energy of the flux of Rh, while it's dilute and in equilibrium with the perfect crystal. A strongly bound one soon fills its sites, and then gains less.", "easiest_direction_less_the_perfect_crystal_eV": {"r²SCAN": -1.42, "PBEsol": -1.53, "RPBE": -1.27}, "agreement": "The methods agree on the sign. In r²SCAN, PBEsol and RPBE that flux has a lower activation energy along the boundary. They span 0.26 eV, or 17% of the largest."}, "log10_rates": {"about": "The common logarithm of (kT/h) exp(−E/kT), per second, with that activation energy as E. The prefactor is assumed, and entropies and correlation are left out, so it may be off by a few powers of ten.", "at_100_C": {"easiest direction": {"r²SCAN": -2.1, "PBEsol": -2.0, "RPBE": 0.9, "spread": 3.0}, "perfect crystal": {"r²SCAN": -19.3, "PBEsol": -20.9, "RPBE": -15.6, "spread": 5.3}}, "at_400_C": {"easiest direction": {"r²SCAN": 4.8, "PBEsol": 4.9, "RPBE": 6.5, "spread": 1.7}, "perfect crystal": {"r²SCAN": -4.7, "PBEsol": -5.6, "RPBE": -2.7, "spread": 2.9}}}}, "structures": {"of": "Rh in place of Cu, with one Cu vacancy, at the boundary, relaxed in r²SCAN", "cell_A": [[10.727, 0.0, 0.0], [3.5757, 7.9954, 0.0], [0.0, 0.0, 24.6857]], "boundary_at_z_A": 12.34, "symbols": "Cu Cu Cu Cu Cu Cu Cu Cu Cu Cu Cu Cu Cu Cu Cu Cu Cu Cu Cu Cu Cu Cu Cu Cu Cu Cu Cu Cu Cu Cu Cu Cu Cu Cu Cu Cu Cu Cu Cu Cu Cu Cu Cu Cu Cu Cu Cu Cu Cu Cu Cu Cu Cu Cu Cu Cu Cu Cu Cu Cu Cu Cu Cu Cu Cu Cu Cu Cu Cu Cu Cu Cu Cu Cu Cu Cu Cu Cu Cu Cu Cu Cu Cu Cu Cu Cu Cu Cu Cu Cu Cu Cu Cu Cu Cu Cu Cu Cu Cu Cu Cu Cu Cu Cu Cu Cu Cu Cu Cu Cu Cu Cu Cu Cu Cu Cu Cu Cu Cu Cu Cu Cu Cu Cu Cu Cu Cu Cu Cu Cu Cu Cu Cu Cu Cu Cu Cu Cu Cu Cu Cu Cu Cu Cu Cu Cu Cu Cu Cu Cu Cu Cu Cu Cu Cu Cu Cu Cu Cu Cu Cu Cu Cu Cu Cu Cu Cu Cu Cu Cu Cu Cu Cu Cu Cu Cu Cu Cu Rh", "lowest_form_A": [[-0.89, 3.9, 0.0], [0.89, 2.36, 1.13], [2.68, 0.77, 1.67], [2.68, 0.77, 23.01], [0.89, 2.36, 23.55], [2.68, 3.9, 0.0], [4.47, 2.36, 1.13], [6.26, 0.77, 1.67], [6.26, 0.77, 23.01], [4.47, 2.36, 23.55], [0.89, 7.9, 0.0], [2.68, 6.36, 1.13], [4.47, 4.77, 1.67], [4.47, 4.77, 23.01], [2.68, 6.36, 23.55], [6.26, 3.9, 0.0], [8.04, 2.36, 1.13], [9.83, 0.77, 1.67], [9.83, 0.77, 23.01], [8.04, 2.36, 23.55], [4.47, 7.9, 0.0], [6.26, 6.36, 1.13], [8.04, 4.77, 1.67], [8.04, 4.77, 23.01], [6.26, 6.36, 23.55], [8.04, 7.9, 0.0], [9.83, 6.36, 1.13], [11.62, 4.77, 1.67], [11.62, 4.77, 23.01], [9.83, 6.36, 23.55], [-0.9, 3.2, 2.57], [0.89, 1.56, 3.41], [0.89, 3.96, 4.17], [-0.9, 2.36, 4.99], [0.88, 0.76, 5.8], [0.87, 3.14, 6.59], [2.68, 1.54, 7.39], [0.88, -0.06, 8.19], [0.86, 2.34, 8.95], [2.7, 0.71, 9.75], [0.95, 1.53, 11.18], [2.68, 0.07, 12.33], [0.88, 1.71, 13.43], [-0.95, 3.28, 13.9], [2.66, 0.85, 14.87], [0.86, 2.47, 15.7], [0.85, 0.07, 16.47], [2.67, 1.64, 17.27], [0.88, 3.24, 18.09], [0.88, 0.83, 18.87], [-0.91, 2.42, 19.68], [0.89, 4.01, 20.51], [0.89, 1.59, 21.27], [-0.9, 3.22, 22.11], [2.68, 3.2, 2.57], [4.47, 1.56, 3.41], [4.47, 3.96, 4.18], [2.68, 2.37, 4.99], [4.48, 0.76, 5.8], [4.49, 3.15, 6.59], [6.29, 1.54, 7.41], [4.5, -0.05, 8.2], [4.5, 2.35, 8.95], [6.31, 0.72, 9.85], [2.68, 3.15, 10.66], [4.47, 1.57, 11.18], [6.18, 0.06, 12.31], [4.46, 1.68, 13.44], [2.68, 3.27, 14.02], [6.33, 0.86, 14.77], [4.49, 2.47, 15.71], [4.49, 0.07, 16.45], [6.28, 1.64, 17.24], [4.48, 3.24, 18.09], [4.47, 0.84, 18.87], [2.68, 2.42, 19.69], [4.47, 4.01, 20.51], [4.47, 1.59, 21.27], [2.68, 3.22, 22.11], [0.89, 7.19, 2.57], [2.68, 5.55, 3.41], [2.68, 7.96, 4.16], [0.89, 6.35, 4.98], [2.68, 4.74, 5.8], [2.67, 7.14, 6.57], [4.48, 5.53, 7.4], [2.67, 3.93, 8.21], [2.66, 6.34, 8.94], [4.49, 4.67, 9.79], [0.89, 7.21, 10.77], [2.68, 5.56, 11.18], [4.45, 4.07, 12.33], [2.68, 5.68, 13.45], [0.91, 7.32, 13.9], [4.46, 4.83, 14.9], [2.66, 6.48, 15.71], [2.67, 4.04, 16.48], [4.46, 5.64, 17.29], [2.67, 7.24, 18.1], [2.68, 4.82, 18.88], [0.89, 6.42, 19.7], [2.68, 8.01, 20.52], [2.68, 5.58, 21.27], [0.89, 7.21, 22.12], [6.26, 3.2, 2.57], [8.04, 1.55, 3.41], [8.05, 3.96, 4.18], [6.27, 2.36, 4.99], [8.04, 0.75, 5.79], [8.05, 3.14, 6.61], [9.8, 1.53, 7.41], [8.04, -0.07, 8.22], [8.04, 2.31, 9.08], [9.79, 0.7, 9.83], [6.47, 3.01, 10.97], [9.9, 0.08, 12.3], [8.04, 1.75, 12.87], [6.28, 3.27, 13.92], [9.75, 0.88, 14.78], [8.03, 2.46, 15.57], [8.04, 0.06, 16.45], [9.8, 1.65, 17.25], [8.04, 3.24, 18.06], [8.04, 0.83, 18.88], [6.26, 2.43, 19.68], [8.04, 4.01, 20.5], [8.04, 1.59, 21.27], [6.26, 3.22, 22.11], [4.47, 7.19, 2.57], [6.26, 5.55, 3.42], [6.26, 7.97, 4.17], [4.47, 6.36, 4.99], [6.27, 4.75, 5.81], [6.26, 7.16, 6.57], [8.06, 5.54, 7.4], [6.29, 3.92, 8.25], [6.27, 6.35, 8.94], [8.04, 4.7, 9.82], [4.48, 7.13, 10.63], [6.23, 5.54, 11.2], [8.01, 4.36, 12.44], [6.19, 5.73, 13.47], [4.43, 7.3, 14.04], [8.03, 4.88, 14.9], [6.24, 6.49, 15.74], [6.26, 4.05, 16.45], [8.04, 5.66, 17.29], [6.25, 7.26, 18.1], [6.26, 4.83, 18.87], [4.47, 6.43, 19.7], [6.26, 8.02, 20.51], [6.26, 5.59, 21.27], [4.47, 7.22, 22.12], [8.04, 7.2, 2.57], [9.83, 5.55, 3.41], [9.84, 7.96, 4.17], [8.05, 6.36, 4.98], [9.82, 4.74, 5.81], [9.84, 7.14, 6.57], [11.6, 5.52, 7.4], [9.8, 3.91, 8.26], [9.84, 6.36, 8.96], [11.58, 4.67, 9.81], [8.04, 7.13, 10.67], [9.86, 5.56, 11.21], [11.66, 4.09, 12.34], [9.86, 5.73, 13.47], [8.03, 7.27, 14.02], [11.61, 4.83, 14.88], [9.85, 6.5, 15.72], [9.81, 4.05, 16.44], [11.61, 5.64, 17.29], [9.84, 7.25, 18.1], [9.82, 4.83, 18.87], [8.04, 6.43, 19.7], [9.83, 8.01, 20.52], [9.83, 5.59, 21.27], [8.04, 7.22, 22.12], [-1.1, 2.98, 11.03]], "top_of_the_easiest_route_A": [[-0.89, 3.9, 0.0], [0.89, 2.36, 1.13], [2.68, 0.77, 1.67], [2.68, 0.77, 23.01], [0.89, 2.36, 23.55], [2.68, 3.9, 0.0], [4.47, 2.36, 1.13], [6.26, 0.77, 1.67], [6.26, 0.77, 23.01], [4.47, 2.36, 23.55], [0.89, 7.9, 0.0], [2.68, 6.36, 1.13], [4.47, 4.77, 1.67], [4.47, 4.77, 23.01], [2.68, 6.36, 23.55], [6.26, 3.9, 0.0], [8.04, 2.36, 1.13], [9.83, 0.77, 1.67], [9.83, 0.77, 23.01], [8.04, 2.36, 23.55], [4.47, 7.9, 0.0], [6.26, 6.36, 1.13], [8.04, 4.77, 1.67], [8.04, 4.77, 23.01], [6.26, 6.36, 23.55], [8.04, 7.9, 0.0], [9.83, 6.36, 1.13], [11.62, 4.77, 1.67], [11.62, 4.77, 23.01], [9.83, 6.36, 23.55], [-0.9, 3.19, 2.56], [0.88, 1.54, 3.41], [0.89, 3.95, 4.15], [-0.91, 2.35, 4.97], [0.86, 0.73, 5.79], [0.88, 3.15, 6.54], [2.65, 1.53, 7.35], [0.84, -0.14, 8.19], [0.85, 2.34, 8.84], [2.6, 0.62, 9.7], [-1.02, 3.1, 10.77], [2.68, 0.11, 12.36], [0.89, 1.74, 13.54], [-0.92, 3.31, 14.05], [2.71, 0.89, 14.87], [0.91, 2.52, 15.76], [0.88, 0.08, 16.45], [2.7, 1.65, 17.28], [0.91, 3.25, 18.12], [0.9, 0.84, 18.88], [-0.89, 2.44, 19.7], [0.9, 4.02, 20.52], [0.89, 1.59, 21.27], [-0.89, 3.22, 22.12], [2.68, 3.19, 2.56], [4.47, 1.54, 3.41], [4.46, 3.95, 4.16], [2.67, 2.35, 4.96], [4.47, 0.74, 5.78], [4.45, 3.13, 6.55], [6.28, 1.5, 7.39], [4.44, -0.07, 8.15], [4.45, 2.34, 8.88], [6.12, 0.75, 9.8], [2.69, 4.12, 11.03], [4.02, 1.96, 11.15], [6.21, 0.07, 12.31], [4.56, 1.68, 13.38], [2.72, 3.32, 13.78], [6.31, 0.83, 14.86], [4.48, 2.49, 15.68], [4.49, 0.07, 16.48], [6.27, 1.65, 17.28], [4.47, 3.24, 18.09], [4.48, 0.83, 18.88], [2.69, 2.42, 19.7], [4.47, 4.02, 20.51], [4.48, 1.59, 21.27], [2.68, 3.22, 22.12], [0.9, 7.19, 2.57], [2.68, 5.54, 3.41], [2.67, 7.94, 4.18], [0.9, 6.34, 4.99], [2.66, 4.72, 5.8], [2.65, 7.1, 6.64], [4.43, 5.49, 7.41], [2.66, 3.92, 8.27], [2.69, 6.24, 9.18], [4.6, 4.68, 9.79], [1.23, 6.76, 11.19], [2.77, 5.76, 12.99], [4.7, 4.12, 12.37], [0.98, 7.29, 13.86], [4.42, 4.87, 14.81], [2.69, 6.47, 15.59], [2.71, 4.06, 16.44], [4.45, 5.66, 17.26], [2.69, 7.24, 18.07], [2.69, 4.83, 18.88], [0.91, 6.43, 19.69], [2.69, 8.02, 20.5], [2.69, 5.59, 21.27], [0.9, 7.22, 22.11], [6.26, 3.19, 2.57], [8.04, 1.54, 3.41], [8.04, 3.96, 4.16], [6.26, 2.35, 4.98], [8.05, 0.72, 5.81], [8.04, 3.13, 6.56], [9.8, 1.5, 7.39], [8.09, -0.1, 8.38], [8.04, 2.32, 8.97], [10.01, 0.71, 9.87], [6.32, 3.06, 10.76], [8.03, 1.24, 11.11], [9.97, 0.36, 12.37], [8.03, 1.75, 13.36], [6.29, 3.3, 14.07], [9.81, 0.88, 14.89], [8.05, 2.49, 15.72], [8.07, 0.05, 16.46], [9.84, 1.67, 17.3], [8.05, 3.26, 18.1], [8.06, 0.84, 18.88], [6.26, 2.43, 19.69], [8.05, 4.02, 20.51], [8.05, 1.59, 21.27], [6.26, 3.22, 22.12], [4.46, 7.19, 2.57], [6.25, 5.55, 3.41], [6.24, 7.95, 4.16], [4.44, 6.34, 4.99], [6.24, 4.74, 5.78], [6.23, 7.13, 6.56], [8.04, 5.53, 7.35], [6.28, 3.89, 8.17], [6.26, 6.31, 8.91], [8.03, 4.7, 9.76], [4.37, 7.03, 10.93], [6.34, 5.59, 11.2], [8.03, 4.15, 12.39], [6.28, 5.74, 13.47], [4.46, 7.3, 13.98], [8.05, 4.88, 14.92], [6.24, 6.5, 15.74], [6.24, 4.08, 16.48], [8.05, 5.66, 17.3], [6.25, 7.25, 18.11], [6.25, 4.84, 18.88], [4.47, 6.43, 19.69], [6.26, 8.02, 20.52], [6.26, 5.59, 21.27], [4.47, 7.22, 22.12], [8.04, 7.19, 2.57], [9.83, 5.55, 3.41], [9.84, 7.95, 4.17], [8.04, 6.36, 4.98], [9.84, 4.75, 5.78], [9.86, 7.13, 6.59], [11.62, 5.53, 7.44], [9.79, 3.92, 8.17], [9.79, 6.38, 8.95], [11.47, 4.66, 9.8], [7.98, 7.28, 10.68], [9.72, 5.64, 11.2], [11.42, 4.25, 12.38], [9.81, 5.76, 13.48], [8.04, 7.31, 14.05], [11.7, 4.87, 14.8], [9.87, 6.48, 15.74], [9.86, 4.08, 16.48], [11.66, 5.64, 17.26], [9.86, 7.24, 18.11], [9.85, 4.84, 18.88], [8.05, 6.43, 19.7], [9.84, 8.02, 20.51], [9.84, 5.59, 21.27], [8.05, 7.22, 22.12], [1.26, 2.0, 11.23]]}, "notes_on_the_results": {"doubts": ["For Rh in place of Cu, with one Cu vacancy, at the boundary: its highest hop along [001] moves 7 atoms at once, by 7.6 Å in all, in a cell only 8.8 Å wide, so its barrier may depend on that width."]}, "run_times": ["search for forms and paths on the learned potential PET-MAD, 19 runs (107 to 181 atoms): 2 to 3,417 s each on 8 vCPUs (AMD EPYC, Intel Xeon).", "search for forms and paths on the learned potential PET-MAD, 2 runs (179 to 181 atoms): 2,128 to 2,417 s each on 16 vCPUs (AMD EPYC, Intel Xeon).", "force constants on the learned potential PET-MAD, from which DFT's optimiser starts, 19 runs (179 to 181 atoms): 54 to 396 s each on 8 vCPUs (AMD EPYC, Intel Xeon).", "r²SCAN relaxations of forms, paths and saddles in the DFT code, 24 runs (179 to 181 atoms): 11 to 100 s each on one H100.", "r²SCAN single point, with a search for lower electronic states, in the DFT code, 30 runs (107 to 181 atoms): 34 to 82 s each on one H100.", "PBEsol stresses of the perfect crystal, for its lattice, in the DFT code (1 atoms): 4 s on 16 vCPUs (AMD EPYC).", "PBEsol single point, with a search for lower electronic states, in the DFT code, 11 runs (179 to 181 atoms): 30 to 39 s each on one H100.", "RPBE stresses of the perfect crystal, for its lattice, in the DFT code (1 atoms): 5 s on 16 vCPUs (AMD EPYC).", "RPBE single point, with a search for lower electronic states, in the DFT code, 11 runs (179 to 181 atoms): 31 to 36 s each on one H100.", "r²SCAN single point, with a search for lower electronic states, in the DFT code, 2 runs (108 to 180 atoms): 371 to 819 s each on 16 vCPUs (AMD EPYC).", "PBEsol single point, with a search for lower electronic states, in the DFT code (180 atoms): 609 s on 16 vCPUs (AMD EPYC).", "RPBE single point, with a search for lower electronic states, in the DFT code (180 atoms): 500 s on 16 vCPUs (AMD EPYC).", "r²SCAN relaxations of forms, paths and saddles in the DFT code, 7 runs (107 to 108 atoms): 177 to 686 s each on 8 vCPUs (AMD EPYC 9755).", "PBEsol single point, with a search for lower electronic states, in the DFT code, 5 runs (107 to 108 atoms): 311 to 876 s each on 8 vCPUs (AMD EPYC, AMD EPYC 9755).", "RPBE single point, with a search for lower electronic states, in the DFT code, 5 runs (107 to 108 atoms): 339 to 946 s each on 8 vCPUs (AMD EPYC, AMD EPYC 9755)."]}